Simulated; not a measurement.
{"formula": "Mn3Rh3Se8", "space_group": "R-3m", "property": "magnetocrystalline anisotropy and orbital moments", "method": {"name": "r²SCAN with spin–orbit coupling, in the projected form, by second variation, summed by tetrahedra", "program": "dft", "known_error": "On 20 ferromagnetic metals in our tests, given their measured structures and orders, it had the measured easy direction for 16 and the anisotropy constant within a factor of two for 10, but another order can reverse its sign. r²SCAN has no unique form for spins that can tilt. On 60 random magnets with small cells, in the DFT code but with smearing, older PAW data and coarser k-meshes, the spin–orbit part in its multicollinear form, which we trust less, differed from the projected form's by a median of 21%, and had the other sign for 6. In the projected form, second variation came within 10% of self-consistent runs for 56 of the 58 of those that had both."}, "notes": ["These values belong to the calculated collinear order, which may well not be the real one, and another order would have others.", "The anisotropy is for 0 K, and includes the dipolar energy. We haven't tested the orbital moments against measurements.", "The remaining notes are on the crystal's structure and ground state.", "A non-collinear magnetic order, of which none was calculated, may be lower.", "Without a U, r²SCAN can turn an insulating sulfide or selenide with moments into a metal, as r²SCAN did GaV₄S₈ in our tests, though most such metals had no gap in HSE06 either.", "r²SCAN can give a metal moments that are too large, or that the real one lacks, and can choose the wrong order."], "caution": "The crystal's structure or ground state is in some doubt; see the notes after the results.", "structure": {"cell": {"a": 7.513, "c": 18.077}, "sites": [["Mn", "3a", 0, 0, 0], ["Mn", "6c", 0, 0, 0.3777], ["Rh", "9d", 0.5, 0, 0.5], ["Se", "6c", 0, 0, 0.2369], ["Se", "18h", 0.1525, 0.8475, 0.0899]], "relaxed_in": "r²SCAN", "starting_structure": "a calculated one from the Alexandria database"}, "values": {"anisotropy_constant_MJ_per_m3": 0.16, "anisotropy_energy_meV_per_magnetic_atom": 0.097, "easy_axis": "c", "direction_is_clear_of_the_k_point_error": true, "spin_magnetisation_T": 0.16, "orbital_moments_μB": {"spins along c": {"Mn1": 0.015, "Mn2": 0.019, "Se1": 0.002, "Se2": 0.006}, "spins along a": {"Mn1": 0.014, "Mn2": 0.019, "Se1": 0.002, "Se2": 0.006}}}, "ground_state": {"method": "r²SCAN", "program": "dft", "energy_above_hull_meV_per_atom": 30, "magnetic_order": "ferrimagnetic", "kind_of_order_is_decided_in_this_method": false}, "notes_on_the_results": {"notes": ["In the calculated order, spins are opposed in half of the Mn1–Mn2 pairs at 4.41 Å and in all of the Mn2–Mn2 pairs at 4.42 Å. An element's sites are numbered as they come in the structure. The real crystal's pattern can be another.", "Spin–orbit coupling is added to the collinear state by second variation. In r²SCAN the spin moments within atomic spheres are Mn1 3.90; Mn2 ±4.13; Se1 ±0.04; Se2 0.01 and −0.06 μB.", "The easy axis is c. Spins at right angles to it, along a, cost 0.097 meV per magnetic atom more, so K = 0.159 MJ/m³, to within about 0.040 from the k-points and how they are summed.", "In meV per magnetic atom, the energy along a less that along c is made of +0.114 from spin–orbit coupling in second variation with smearing, −0.015 from removing the smearing and −0.002 from the dipolar fields between the atoms (without a sample's shape). Half the change in each element's spin–orbit energy is Mn +0.020, Rh +0.059, Se +0.032. That splits what two elements cause together equally between them, and would add up to the first part if second order were exact.", "Orbital moments are means over a site's atoms, projected on orthogonalised (Löwdin) atomic orbitals, in second variation, and positive where parallel to the atom's spin.", "The anisotropy field 2|K|/M would be 2.52 T and the hardness 2.82, but no field, magnetic hardness or energy product is given as a value where μ₀M is under 0.2 T.", "The dipolar part is summed over the spin density of the run without spin–orbit coupling. It leaves out each atom's field on itself, taking an atom to be all the points that lie nearest to it.", "In its projected form, r²SCAN sees the spin density only along the direction that is being tested, so a tilt of the spins away from that direction has no exchange field.", "The finest k-mesh has 1,000 points. The directions' energies are summed on it by tetrahedra, which have no smearing but converge more slowly with the k-mesh. The density, the spin and orbital moments and the elements' shares have a Gaussian smearing of 0.1 eV. The PAW data and the cutoff, of 528 eV, are the defaults of the DFT code.", "The remaining notes are on the crystal's structure and ground state.", "The magnetic order is undecided, since most of the net moment is that of Mn spins, alone or in chains or layers, on which the other spins' couplings largely cancel, and no order was obtained that differs only in that these alternate."]}, "run_times": {"this_property": ["r²SCAN single point (14 atoms, 5×5×5 k-mesh, spin-polarised): 59 s on 4 vCPUs (Intel Xeon).", "NumPy and SciPy, dipolar sum over the spin density: 14 s on 4 vCPUs (Intel Xeon).", "r²SCAN single point with force-theorem magnetic anisotropy, continued from the converged state (14 atoms, 5×5×5 k-mesh, 10×10×10 k-mesh for the non-self-consistent bands, spin-polarised): 10 min on 4 vCPUs (Intel Xeon).", "Together these used 46 vCPU-minutes."]}}